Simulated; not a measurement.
{"material": "amorphous HfAl₂O₅", "defect": "Al in place of Hf", "method": "These results are calculated by density functional theory, in the hybrid HSE06 unless a key names another functional. The film is modelled by 6 periodic cells, with no surface, which were chosen from 8 for a low energy and a wide gap. First the learned potential PET-MAD-S 1.6 quenched them from the melt at about 70 K/ps, with springs to keep hot anions from pairing. r²SCAN then aged each by keeping whichever of over 100 local disturbances lowered it, and r²SCAN+rVV10 relaxed it to zero stress. Plain r²SCAN then relaxed its atoms once more. Each site is a random Hf atom of a cell. The film only relaxes about the defect, and isn't melted or annealed with it, so an impurity that was there during growth may be bonded otherwise. Our plane-wave PAW DFT code relaxed each charge at fixed volume and spin, first in r²SCAN (500 eV) from distorted starts and from the neighbouring charges' structures, and then in HSE06 (450 eV) from the best of those, at the k-point (¼, ¼, ¼), with Γ too for the band edges. Spin–orbit coupling and zero-point motion are left out. Charged cells have Kumagai and Oba's correction, and vertical levels that of Gake et al., both in our own code, with the film's dielectric constants from perturbation theory in r²SCAN, at Γ in one to three of its cells.", "known_error": "In our tests, mostly on vacancies, H and main-group guests in oxides and nitrides, a site's thermodynamic level in HSE06 moved by 0.05 eV in VASP at the same structures (root mean square), by 0.2 in a cell four times as large, and by 0.2 with 60% more starts, which moved a mean of six sites by 0.1. Most hardly moved, and a few by 1 eV or more. Those starts moved HSE06's vertical levels by 0.4 eV, and formation energies in both HSE06 and r²SCAN by 0.2, apart from two sites in Si₃N₄. Where we compared them, HSE06's gaps of such cells lay from about 1.5 eV under measured ones (SiO₂ and AlN) to about 1 over (Nb₂O₅), so whether a level near an edge is in a real film's gap isn't settled.", "check_against_measurements": "In HSE06, eleven vertical levels in amorphous oxides were 0.9 eV from measured absorption, photoemission and detrapping energies (root mean square), which misses our bar of 0.6, though an absorption also has the attraction that these leave out. The error in a change was 1.2 eV, against 2.1 for predicting none. HSE06's thermodynamic levels in two silicate glasses failed against redox potentials in melts: under 80% of pairs were in order, and changes were worse than predicting none. A melt compensates each charge and these cells don't, and the errors follow the defect's charge, by about 1 eV for each unit.", "definitions": "A level is the Fermi level at which two relaxed charges are equal in energy, whatever barrier lies between them. A vertical level keeps the atoms of its first charge, and has no attraction between electron and hole. Each method's edges are its own highest filled and lowest empty levels of the same cell with nothing added. They can be tail states, and they and the film's own traps can lie on the miscoordinated atoms that a fast quench leaves. U is the level at which a charge gains an electron less that at which it loses one. It is given only at sites where every carrier is on or beside the defect, and the spin on the Al changes in both steps with no bond between anions made or broken, so its mean needn't be the difference of the mean levels. A carrier counts as spread if under about half of it lies in a sphere of 15 atoms' volume. So small a cell can't hold a shallow, hydrogen-like state. A state with no unpaired electron is spin-restricted. Each method has its own state of each charge, which is the lowest that it found, except that one with a spread carrier has to be 0.7 eV lower to count, and one with a carrier trapped elsewhere 0.5 eV. Charges that weren't tried can be lower, as the film itself can trap further carriers. A bond is any contact within 0.45 Å of the covalent radii's sum that no third atom bridges at over 80°. Formation energies have the Fermi level at the method's own valence edge, and exchange atoms with fcc Al and hcp Hf. They leave out what the glass itself gained, where undoing the defect shows a gain. If the Al held all the change, its formal valence would be the charge plus 4. An atom's spin or share is that in its Voronoi cell.", "charges_tried": ["0", "−1"], "site": "2 of 6", "place_angstrom": [3.79, 6.57, 0.07], "bonds_of_the_Hf_that_was_there_in_r2scan": "O at 1.95, O at 1.95, O at 2.07, O at 2.11, O at 2.18, O at 2.48 Å", "the_host_cells_atoms_by_number_of_bonds_in_r2scan": {"Al": {"4": 13, "5": 8, "6": 7}, "Hf": {"6": 6, "7": 7, "8": 1}, "O": {"2": 2, "3": 49, "4": 19}}, "structure_before_relaxing_made_from_the_r2scan_host": {"lattice_angstrom": [[10.732, -0.236, -0.228], [-0.23, 10.615, 0.02], [-0.227, 0.023, 10.949]], "positions_angstrom": {"Al1": [4.7, 9.43, 9.65], "Al2": [2.92, 1.14, 8.83], "Al3": [5.49, 3.4, 0.52], "Al4": [5.31, 6.59, 3.25], "Al5": [2.24, 4.52, 8.93], "Al6": [5.73, 9.26, 7.14], "Al7": [6.22, 8.2, 0.74], "Al8": [2.58, 7.55, 4.81], "Al9": [5.25, 9.54, 4.17], "Al10": [9.05, 7.23, 0.06], "Al11": [7.95, 2.32, 3.15], "Al12": [4.5, 2.11, 3.25], "Al13": [7.86, 7.38, 3.32], "Al14": [5.04, 6.18, 6.59], "Al15": [5.91, 1.43, 9.15], "Al16": [9.43, 2.27, 7.7], "Al17": [-0.6, 1.37, 5.15], "Al18": [4.65, 0.27, 1.13], "Al19": [2.67, 4.89, 3.55], "Al20": [5.08, 3.78, 8.22], "Al21": [10.55, 3.86, 3.59], "Al22": [0.62, 2.43, 10.45], "Al23": [8.09, 4.91, 1.52], "Al24": [1.06, 1.83, 2.57], "Al25": [8.66, 4.99, 9.36], "Al26": [5.43, 4.01, 4.84], "Al27": [6.66, 6.83, 8.88], "Al28": [0.74, 5.28, 6.14], "Hf29": [8.53, -0.19, 9.1], "Hf30": [0.55, 10.45, 7.16], "Hf31": [2.9, 3.01, 6.3], "Hf32": [6.69, 1.67, 5.87], "Hf33": [2.6, 7.97, 8.03], "Hf34": [10.46, 7.96, 4.89], "Hf35": [9.47, 9.7, 1.72], "Hf36": [1.23, 9.52, 10.48], "Hf37": [2.37, 10.08, 3.18], "Hf38": [0.43, 5.35, 0.76], "Hf39": [8.85, 2.06, 0.38], "Hf40": [9.8, 7.6, 8.19], "Hf41": [8.47, 5.2, 6.17], "O42": [7.37, 1.32, 10.04], "O43": [5.61, 3.12, 9.79], "O44": [8.56, 1.0, 2.12], "O45": [9.34, 3.96, -0.15], "O46": [6.26, 10.12, 8.63], "O47": [1.96, 6.53, 0.77], "O48": [9.52, 6.05, 1.44], "O49": [4.96, 7.33, 1.59], "O50": [9.13, 8.64, 3.42], "O51": [10.24, 9.81, 8.72], "O52": [1.07, 6.51, 4.94], "O53": [5.51, 7.72, 10.0], "O54": [2.69, 1.59, 3.19], "O55": [4.2, 3.96, 3.42], "O56": [10.38, 6.22, 6.79], "O57": [1.9, 4.11, 4.96], "O58": [4.45, 4.78, 0.48], "O59": [4.18, 9.16, 7.9], "O60": [0.35, -0.11, 5.1], "O61": [10.02, 4.21, 5.24], "O62": [8.95, 3.92, 7.9], "O63": [4.89, 0.15, 2.99], "O64": [1.16, 4.1, 10.24], "O65": [5.64, 5.45, 8.22], "O66": [8.44, 1.53, 4.71], "O67": [5.61, 9.82, 0.44], "O68": [3.46, 6.46, 3.61], "O69": [-0.24, 8.7, 0.62], "O70": [7.01, 5.95, 2.56], "O71": [1.09, 4.65, 2.64], "O72": [3.33, 3.12, 8.55], "O73": [2.4, 1.25, 7.08], "O74": [1.44, 8.68, 6.45], "O75": [8.18, 8.29, 9.41], "O76": [8.15, 6.2, 7.97], "O77": [7.16, 3.35, 1.19], "O78": [6.3, 2.51, 3.73], "O79": [7.91, 8.2, 1.21], "O80": [7.03, 3.76, 5.82], "O81": [9.57, 8.8, 6.56], "O82": [0.73, 0.12, 2.37], "O83": [0.29, 2.5, 1.15], "O84": [4.73, 2.02, 1.36], "O85": [9.45, 0.06, -0.01], "O86": [5.92, 10.25, 5.67], "O87": [3.42, 6.95, 6.39], "O88": [2.99, 6.09, 9.05], "O89": [5.65, 2.14, 7.56], "O90": [9.93, 6.18, 9.88], "O91": [-0.16, 1.77, 6.82], "O92": [1.49, 4.33, 7.38], "O93": [4.53, 2.18, 5.2], "O94": [6.24, 8.18, 3.67], "O95": [9.89, 1.83, 9.33], "O96": [4.4, 0.63, 9.7], "O97": [8.98, 3.76, 2.75], "O98": [2.82, 10.04, 1.22], "O99": [1.99, 10.06, 8.61], "O100": [8.11, 1.12, 7.39], "O101": [6.15, 7.59, 7.14], "O102": [7.46, 5.95, 10.43], "O103": [1.76, 1.18, 10.21], "O104": [3.13, 8.56, 10.18], "O105": [1.31, 8.53, 3.74], "O106": [0.9, 7.92, 9.18], "O107": [0.13, 2.37, 3.92], "O108": [3.63, 9.02, 4.52], "O109": [5.69, 5.81, 4.9], "O110": [8.69, 6.62, 4.74], "O111": [4.43, 4.34, 6.48], "Al112": [3.79, 6.57, 0.07]}}, "gap_in_hse06_ev": 5.89, "gap_in_r2scan_ev": 4.81, "levels": [{"charges": "0/−1", "above_valence_edge_in_hse06_ev": 1.46, "below_conduction_edge_in_hse06_ev": 4.43, "above_valence_edge_in_r2scan_ev": 0.72, "notes_on_hse06": ["Here the spin changes on the atoms beside the Al, and hardly on the Al itself."]}], "vertical_levels": [{"from_charge": "0", "to_charge": "−1", "above_valence_edge_in_hse06_ev": 3.2, "below_conduction_edge_in_hse06_ev": 2.68}], "states_in_hse06": [{"charge": "0", "unpaired_electrons": 1, "carriers": "on or beside the defect", "lowest_of_the_charges_tried_at_fermi_levels": "below 1.46 eV", "formation_energy_in_r2scan_ev": 4.28, "bonds_of_the_added_Al": "O at 1.77, O at 1.88, O at 1.89, O at 1.91, O at 1.97 Å", "atoms_with_most_spin": [{"atom": "O58", "spin": 0.81, "from_the_added_atom_angstrom": 2.0, "bonds": "Al at 1.84, Al at 1.97 Å"}, {"atom": "O49", "spin": 0.15, "from_the_added_atom_angstrom": 1.9, "bonds": "Al at 1.79, Al at 1.89, Al at 1.89 Å"}], "other_minima": [{"uncorrected_energy_over_this_in_hse06_ev": -0.35, "unpaired_electrons": 1, "carriers": "some trapped elsewhere in the film"}, {"uncorrected_energy_over_this_in_hse06_ev": 0.12, "unpaired_electrons": 1}], "unpaired_electrons_tried_in_either_method": [1], "starts": {"HSE06": 4, "r²SCAN": 11}, "largest_force_ev_per_angstrom": 0.025, "relaxed_positions_of_atoms_that_moved_over_0.15_angstrom": {"O49": [4.87, 7.05, 1.4], "O58": [4.54, 4.96, 0.39], "O88": [3.05, 6.09, 9.21], "O94": [6.15, 8.16, 3.51], "Al112": [3.66, 6.68, 0.0]}}, {"charge": "−1", "unpaired_electrons": 0, "lowest_of_the_charges_tried_at_fermi_levels": "above 1.46 eV", "formation_energy_in_r2scan_ev": 5.01, "correction_included_in_hse06_ev": 0.41, "bonds_of_the_added_Al": "O at 1.78, O at 1.87, O at 1.91, O at 1.93, O at 1.99 Å", "unpaired_electrons_tried_in_either_method": [0], "starts": {"HSE06": 1, "r²SCAN": 8}, "largest_force_ev_per_angstrom": 0.039, "relaxed_positions_of_atoms_that_moved_over_0.15_angstrom": {"Al2": [2.9, 1.06, 9.09], "Al3": [5.37, 3.49, 0.52], "Al22": [0.63, 2.6, 10.52], "Hf30": [0.68, 10.53, 7.26], "Hf36": [1.41, 8.88, 10.8], "Hf38": [0.46, 5.57, 0.76], "O47": [1.98, 6.85, 0.65], "O49": [4.86, 7.16, 1.43], "O51": [10.04, 9.82, 8.39], "O53": [5.68, 7.81, 9.93], "O58": [4.25, 4.82, 0.4], "O60": [0.26, -0.12, 5.28], "O64": [1.07, 4.31, 10.3], "O72": [3.41, 3.26, 8.53], "O73": [2.53, 1.19, 7.32], "O74": [1.34, 8.7, 6.67], "O81": [9.26, 8.52, 6.41], "O91": [-0.05, 1.88, 6.85], "O94": [6.22, 8.15, 3.51], "O96": [4.46, 0.61, 9.83], "O99": [1.83, 10.09, 9.1], "O103": [2.04, 1.75, 10.38], "O104": [3.31, 8.32, 10.2], "O110": [8.7, 6.5, 4.59]}}]}